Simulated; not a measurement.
{"formula": "Rb2Ag2ZrSeS3", "space_group": "P1", "property": "spin–orbit splittings at the band edges", "method": {"name": "r²SCAN with spin–orbit coupling", "program": "dft", "known_error": "In our tests on 11 semiconductors with no atom heavier than tellurium, r²SCAN's split-off energies were typically 5% under the measured ones (in Carrier and Wei, arXiv:cond-mat/0403409), while its gaps are usually too narrow, and its spin splittings have had only one test against measurement (Sakano et al., arXiv:1205.3005)."}, "notes": ["The bands, and so the gap, were made self-consistent with spin–orbit coupling, with no atom moved.", "Coordinates of k are in the reciprocal axes of the conventional cell.", "The remaining notes are on the crystal's structure and ground state.", "r²SCAN+rVV10 puts Cu's and Ag's filled d levels too high, so such a compound's gap is typically 0.6 to 1.1 eV too narrow, and can close."], "structure": {"cell": {"a": 6.058, "b": 6.074, "c": 7.381, "alpha": 65.92, "beta": 89.3, "gamma": 89.38}, "sites": [["Rb", "1a", 0, 0, 0], ["Rb", "1a", 0.4627, 0.5053, 0.0013], ["Ag", "1a", 0.2332, 0.4906, 0.5097], ["Ag", "1a", 0.7471, 1.0002, 0.5107], ["Zr", "1a", 0.7346, 0.5005, 0.5076], ["Se", "1a", 0.4952, 0.8548, 0.285], ["S", "1a", 0.5081, 0.1665, 0.7199], ["S", "1a", 0.9596, 0.617, 0.7233], ["S", "1a", 0.9651, 0.3786, 0.2937]], "relaxed_in": "r²SCAN+rVV10", "starting_structure": "a calculated one from the Open Quantum Materials Database"}, "values": {"r²SCAN_gap_without_the_coupling_eV": 2.35, "r²SCAN_gap_with_the_coupling_eV": 2.34, "valence_top_at": "near k = (0.5, 0.48, 0.3)", "conduction_bottom_at": "Γ", "valence_spin_splitting_meV": 16, "valence_spin_splitting_coefficient_α_eV_Å": 0.07, "conduction_spin_splitting_meV": 0, "conduction_spin_splitting_coefficient_α_eV_Å": "under 0.05"}, "ground_state": {"method": "r²SCAN+rVV10", "program": "dft", "energy_above_hull_meV_per_atom": 39, "magnetic_order": "none"}, "notes_on_the_results": {"notes": ["Without the coupling, neither edge is a threefold level that lies clear of the other bands, so no split-off energy is given.", "Spins at the valence edge: the band's two branches lie 16 meV apart. The edge lies 0.178 Å⁻¹ from the zone-boundary point k = (0.5, 0.5, 0.5), where time reversal makes them meet, and 6.8 meV higher than the band there. Near that point they part by 2αk, with a linear coefficient α of 0.07 eV Å along [1 0 −2], 0.06 roughly along [2 −1 1], and under 0.05 at right angles to both. The spins point towards the point or away from it, in a radial pattern, one way where k lies roughly along [3 1 −1] and the other way where it lies across that. Their component along any one axis makes up at most 57% of their squared length, with each direction of k weighted by its splitting squared. Rashba's pattern makes up 13% of the spins' squared length, with the same weights.", "Spins at the conduction edge: the band's two branches lie within 1 meV of each other. Near Γ they have no splitting that is linear in k, or one with a coefficient under 0.05 eV Å. The fit gives about 0.019, which is too small to be resolved here."]}, "run_times": {"this_property": ["r²SCAN single point (9 atoms, 36 k-points): 17 s on 4 vCPUs (Intel Xeon).", "r²SCAN single point (9 atoms, 160 k-points): 21 s on 16 vCPUs (Intel Xeon).", "r²SCAN single point with band energies (9 atoms, 36 k-points, bands at 154 k-points): 9 s on 16 vCPUs (AMD EPYC).", "r²SCAN single point with band energies, 2 runs (9 atoms, 36 k-points): 25 s (bands at 37 k-points) and 27 s (bands at 15 k-points) on 4 vCPUs (Intel Xeon).", "r²SCAN+SOC single point with band energies (9 atoms, 36 k-points, with a search for the band edges over many further k-points): 36 s on 16 vCPUs (AMD EPYC).", "Together these used 22 vCPU-minutes."]}}